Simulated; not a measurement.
{"formula": "Ti2PdAl8", "space_group": "P4/mmm", "property": "relaxed structure and formation energy", "method": {"name": "r²SCAN", "program": "dft", "known_error": "On alloys and other crystals with few anions or none in our tests, it missed measured formation enthalpies by 0.05 eV per atom and volumes by 1.5% on average. Its competing phases and elements may have used any of our builds. Put on one zero, their energies agreed within 0.13 meV per atom in nine of ten, but about one magnetic run in fifty ended in another state."}, "notes": ["A learned potential took the relaxation's first steps, and DFT finished it. No distortion of lower symmetry was looked for, except any that an order of spins or orbitals brings, so the crystal may be unstable against one.", "The hull is built from a list of measured and predicted phases of these elements, in the same method. Most of those were relaxed by a learned potential and then loosely by DFT, which in a few left the potential's cell as it was.", "In our tests the cohesive energies of 22 transition metals missed by 0.4 eV per atom on average, and a compound carries its elements' errors in proportion.", "The states at the Fermi level are averaged over about 0.1 eV.", "A label such as Al1 counts that element's sites, in the structure's order.", "The formation energy is relative to ω-Ti (lower in r²SCAN than its usual form), fcc Pd (ferromagnetic in r²SCAN, unlike the real metal; the moments lower that metal by about 10 meV per Pd atom) and fcc Al.", "Our list of phases has no other structure of this formula, so none was compared."], "structure": {"cell": {"a": 4.067, "c": 10.622}, "sites": [["Ti", "2g", 0, 0, 0.3211], ["Pd", "1a", 0, 0, 0], ["Al", "2e", 0, 0.5, 0.5], ["Al", "2h", 0.5, 0.5, 0.3143], ["Al", "4i", 0, 0.5, 0.1379]], "relaxed_in": "r²SCAN", "before_relaxation": {"source": "a calculated one from the Alexandria database", "space_group": "P4/mmm", "cell": {"a": 4.1, "c": 10.634}, "sites": [["Ti", "2g", 0, 0, 0.3204], ["Pd", "1a", 0, 0, 0], ["Al", "2e", 0, 0.5, 0.5], ["Al", "2h", 0.5, 0.5, 0.3154], ["Al", "4i", 0, 0.5, 0.1391]]}}, "values": {"formation_energy_eV_per_atom": -0.444, "energy_above_hull_meV_per_atom": 59, "cohesive_energy_eV_per_atom": 4.28, "band_gap_eV": 0.0, "states_at_fermi_level_per_eV_per_atom": 0.52, "unenhanced_sommerfeld_coefficient_mJ_per_K2_per_mol_of_atoms": 1.23, "density_g_per_cm3": 3.95, "volume_Å3_per_atom": 15.98, "magnetic_order": "none", "dimensions_of_bonding": 3, "is_polar": false, "nearest_neighbours_Å": {"Pd–Al": 2.51, "Al–Al": 2.77, "Ti–Al": 2.78}, "neighbours": {"Ti": "12 Al (4 at 2.78, 4 at 2.81 and 4 at 2.88 Å) [cuboctahedron]", "Pd": "8 Al at 2.51 Å [cube]", "Al1": "4 Ti at 2.78 Å and 8 Al (4 at 2.83 and 4 at 2.88 Å) [cuboctahedron]", "Al2": "8 Al (4 at 2.77 and 4 at 2.83 Å) and 4 Ti at 2.88 Å [cuboctahedron]", "Al3": "2 Pd at 2.51 Å (108° apart), 7 Al (2 at 2.77, 4 at 2.88 and 1 at 2.93 Å) and 2 Ti at 2.81 Å"}, "shortest_distances_of_other_pairs_Å": {"Ti–Pd": 3.41, "Ti–Ti": 3.8}, "lowest_mixture_of_other_formulas": [{"formula": "TiAl3", "space_group": "I4/mmm", "share_of_atoms": 0.727, "formation_energy_eV_per_atom": -0.44}, {"formula": "Pd8Al21", "space_group": "I4_1/a", "share_of_atoms": 0.146, "formation_energy_eV_per_atom": -0.556, "structure_is_from": "the Materials Project"}, {"formula": "Pd2Al3", "space_group": "P-3m1", "share_of_atoms": 0.126, "formation_energy_eV_per_atom": -0.804, "structure_is_from": "the Materials Project"}], "energy_above_that_mixture_meV_per_atom": 59}, "notes_on_the_results": {"notes": ["No lower state came from starting with parallel or opposed spins."]}, "run_times": {"relaxation_and_ground_state": ["The learned potential PET-MAD, first guess at the structure, which DFT may not use (11 atoms): 14 s on 4 vCPUs (AMD EPYC).", "r²SCAN single point, 8 runs (11 atoms): from 6 s (196 k-points, light settings) to 14 s (196 k-points, spin-polarised, light settings) on 4 vCPUs, summing to 83 s.", "r²SCAN single point, 4 runs (22 atoms, spin-polarised, light settings): from 8 s (100 k-points) to 14 s (108 k-points) on 16 vCPUs (AMD EPYC), summing to 44 s.", "r²SCAN relaxation (11 atoms, 256 k-points, 5 steps): 14 s on 16 vCPUs (AMD EPYC).", "r²SCAN single point with band energies (11 atoms, 256 k-points, bands at 126 k-points): 6 s on 16 vCPUs (AMD EPYC).", "Together these used 24 vCPU-minutes."]}}